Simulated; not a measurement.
{"formula": "K3LiHg2F9", "space_group": "P-3m1", "property": "plasma frequency and Fermi velocity", "method": {"name": "r²SCAN", "program": "The DFT code and BoltzTraP2 26.3.1", "known_error": "In our tests on 28 metals, its plasma frequencies missed the measured ones by 13% in the median and were mostly too high, most of all in the magnets Fe and FeSn, at 1.7 and 2.6 times the measured."}, "notes": ["BoltzTraP2 interpolated the bands from 238 irreducible k-points. The sums over the Fermi surface are at 300 K, without spin–orbit coupling. The plasma frequency is Drude's, unscreened. All electrons are taken to have one mean free path λ, which isn't calculated. Correlations that make electrons heavier are left out.", "These are the figures of the magnetic order that is given, and can change much with that order.", "The remaining notes are on the crystal's structure and ground state.", "Without a U, r²SCAN can turn an insulating oxide or halide with moments into a metal.", "r²SCAN can give a metal moments that are too large, or that the real one lacks, and can choose the wrong order."], "caution": "The crystal's structure or ground state is in some doubt; see the notes after the results.", "structure": {"cell": {"a": 6.004, "c": 7.485}, "sites": [["K", "1a", 0, 0, 0], ["K", "2d", "1/3", "2/3", 0.3543], ["Li", "1b", 0, 0, 0.5], ["Hg", "2d", "1/3", "2/3", 0.8144], ["F", "3e", 0.5, 0, 0], ["F", "6i", 0.1575, 0.8425, 0.6571]], "relaxed_in": "r²SCAN", "starting_structure": "a calculated one from the Alexandria database"}, "values": {"plasma_frequency_eV": 0.89, "rms_fermi_velocity_1e5_m_per_s": 1.82, "resistivity_times_mean_free_path_1e-16_ohm_m2": 121, "lowest_plasma_frequency_eV": 0.53, "highest_plasma_frequency_eV": 1.02, "resistivity_times_mean_free_path_along_best_axis_1e-16_ohm_m2": 94.2, "resistivity_times_mean_free_path_along_worst_axis_1e-16_ohm_m2": 276, "spin_polarisation_of_current_percent": -100}, "ground_state": {"method": "r²SCAN", "program": "dft", "energy_above_hull_meV_per_atom": 29, "magnetic_order": "ferromagnetic", "kind_of_order_is_decided_in_this_method": false}, "notes_on_the_results": {"notes": ["The plasma frequency is 1.02 eV in the ab plane and 0.53 along c, with a root mean square of 0.89.", "The resistivity times λ is 94.2 × 10⁻¹⁶ Ω m² in the ab plane and 276 along c, with a harmonic mean of 121.", "The mean plasma frequency is 0.01 eV for the majority spin and 0.89 eV for the minority spin, which add in squares. In these sums the two spins have 0.00 and 0.14 states per eV and atom. With one relaxation time, the current's spin polarisation is 100%, in favour of the minority spin.", "The remaining notes are on the crystal's structure and ground state.", "The magnetic order is undecided, since the lowest states are too close to rank with confidence.", "The Hg ions lie on a symmetry axis and, by a rough count from the net moment, may have their d level partly filled, and no run started from a Jahn–Teller distortion that alternates from ion to ion. So r²SCAN could have missed a gap that needs such a distortion, or an order of the orbitals or charges.", "The ground state's Fermi level lies about 0.3 eV below a gap of about 2.6 eV, with 1 hole between them for every 15 atoms."]}, "run_times": {"this_property": ["r²SCAN single point with band energies, 5 runs (15 atoms, 486 k-points, spin-polarised): from 24 s (bands at 55 k-points) to 53 s (bands at 320 k-points) on 16 vCPUs (Intel Xeon), summing to 3.3 min.", "BoltzTraP2, band interpolation and Boltzmann transport, 3 runs (15 atoms, 4 bands): from 2 s (55 irreducible k-points) to 2 s (238 irreducible k-points) on 4 vCPUs (AMD EPYC), summing to 6 s.", "Together these used 53 vCPU-minutes."]}}